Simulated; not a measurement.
{"formula": "Sr4N2HBr", "space_group": "R-3m", "property": "phonon spectrum", "method": {"name": "harmonic phonons by finite displacements in r²SCAN", "program": "The DFT code for the forces and phonopy 4.13 for the interpolation, with our own scripts for the force constants and sums", "known_error": "In our tests of r²SCAN on insulators without moments, the highest optical frequency at Γ, without any longitudinal shift, was typically 1.3% from the measured one (91 crystals) and the entropy at 298 K 1.2% (62), with nine in ten within about 6 and 4%, but one soft polar mode was 30% too low."}, "notes": ["The force constants are from frozen waves at 8 distinct wavevectors, on a superlattice that is at least 15 Å across.", "The LO–TO splitting is from Born charges and ε∞ found by perturbation theory with r²SCAN.", "The optical frequencies at Γ are without the shift of the longitudinal modes.", "The sums over the modes are given whether or not the crystal survives to each temperature, and leave out anharmonicity and thermal expansion.", "An instability between the calculated wavevectors could be missed, as could a weak one to a uniform strain.", "The Debye temperature is that of a Debye spectrum with the same mean frequency, and can lie far from the usual one, which rests on the sound waves.", "The dispersion's lines are in the reciprocal axes of the conventional cell, and run from Γ up to the wave that doubles the primitive cell. A point with * is interpolated, which is least sure for the lowest branches, and can make a real mode imaginary. At ζ = 0 the longitudinal modes have their shift for that direction.", "Wavevectors q are in the reciprocal axes of the conventional cell.", "The remaining notes are on the crystal's structure and ground state.", "The gap in r²SCAN is typically 20 to 30% too narrow, by our tests."], "values": {"has_imaginary_modes": false, "highest_frequency_cm-1": 823, "optical_frequencies_at_gamma_cm-1": [43, 43, 72, 72, 80, 107, 107, 108, 108, 117, 193, 200, 249, 249, 258, 258, 374, 452, 479, 479, 768], "highest_longitudinal_frequency_at_gamma_cm-1": 823, "frequencies_at_zone_boundary_cm-1": {"q = (0, 0, 3/2)": [26, 26, 31, 31, 42, 59, 74, 74, 106, 106, 109, 109, 136, 193, 207, 249, 249, 257, 257, 451, 451, 479, 479, 823], "q = (1/2, 0, 1/2)": [79, 97, 97, 98, 107, 114, 117, 119, 119, 120, 133, 167, 167, 189, 193, 262, 262, 263, 267, 403, 420, 508, 648, 666], "q = (0, 1/2, 1)": [79, 93, 95, 100, 108, 114, 116, 119, 120, 127, 129, 167, 168, 183, 197, 261, 262, 263, 268, 401, 423, 508, 648, 666]}, "dispersion_cm-1": {"(ζ, 0, 0)": {"ζ = 0": [0, 0, 0, 43, 43, 72, 76, 80, 107, 107, 108, 108, 117, 193, 200, 249, 258, 258, 374, 385, 452, 479, 577, 768], "ζ = 3/8*": [75, 80, 91, 93, 98, 103, 116, 118, 118, 123, 136, 163, 165, 178, 184, 261, 262, 288, 289, 399, 417, 504, 640, 671], "ζ = 3/4": [60, 62, 68, 72, 85, 99, 106, 112, 113, 115, 118, 146, 148, 176, 178, 257, 261, 325, 337, 386, 406, 493, 623, 698], "ζ = 9/8*": [36, 38, 50, 53, 67, 73, 77, 89, 107, 109, 111, 122, 128, 186, 192, 252, 258, 304, 355, 382, 421, 483, 586, 754], "ζ = 3/2": [79, 93, 95, 100, 108, 114, 116, 119, 120, 127, 129, 167, 168, 183, 197, 261, 262, 263, 268, 401, 423, 508, 648, 666]}, "(ζ, ζ, 0)": {"ζ = 0": [0, 0, 0, 43, 43, 72, 76, 80, 107, 107, 108, 108, 117, 193, 200, 249, 258, 258, 374, 385, 452, 479, 577, 768], "ζ = 1/6*": [68, 71, 76, 84, 91, 97, 106, 115, 119, 125, 129, 146, 153, 173, 176, 264, 267, 322, 329, 384, 401, 505, 625, 685], "ζ = 1/4": [89, 92, 100, 101, 106, 113, 118, 118, 125, 143, 149, 158, 168, 173, 174, 262, 266, 313, 316, 388, 388, 545, 625, 664], "ζ = 1/3*": [98, 100, 101, 114, 114, 116, 120, 122, 124, 159, 161, 163, 165, 167, 168, 250, 250, 351, 351, 362, 362, 595, 595, 661], "ζ = 1/2": [79, 93, 95, 100, 108, 114, 116, 119, 120, 127, 129, 167, 168, 183, 197, 261, 262, 263, 268, 401, 423, 508, 648, 666]}, "(0, 0, ζ)": {"ζ = 0": [0, 0, 0, 43, 43, 72, 72, 80, 107, 107, 108, 108, 128, 200, 202, 249, 249, 258, 258, 451, 452, 479, 479, 823], "ζ = 3/8*": [8, 8, 13, 42, 42, 73, 73, 78, 107, 107, 108, 108, 130, 198, 204, 249, 249, 258, 258, 451, 452, 479, 479, 823], "ζ = 3/4*": [15, 15, 25, 39, 39, 72, 73, 73, 106, 106, 109, 109, 132, 196, 205, 249, 249, 258, 258, 451, 451, 479, 479, 823], "ζ = 9/8*": [22, 22, 35, 35, 36, 64, 74, 74, 106, 106, 109, 109, 135, 194, 206, 249, 249, 257, 257, 451, 451, 479, 479, 823], "ζ = 3/2": [26, 26, 31, 31, 42, 59, 74, 74, 106, 106, 109, 109, 136, 193, 207, 249, 249, 257, 257, 451, 451, 479, 479, 823]}}, "density_of_states": {"bin_width_cm-1": 50, "percent_of_modes": [2, 18, 28, 15, 0, 11, 5, 5, 3, 1, 3, 1, 4, 3, 1, 0, 0]}, "mean_frequency_cm-1": 231, "mean_frequency_by_element_cm-1": {"Sr": 129, "N": 320, "H": 595, "Br": 99}, "debye_temperature_of_the_mean_frequency_K": 443, "widest_gap_cm-1": 42, "branch_groups": [{"branches": 15, "range_cm-1": [0, 207], "kinetic_energy_percent": {"Sr": 79, "Br": 20}}, {"branches": 6, "range_cm-1": [249, 452], "kinetic_energy_percent": {"N": 94}}, {"branches": 2, "range_cm-1": [479, 648], "kinetic_energy_percent": {"H": 95}}, {"branches": 1, "range_cm-1": [661, 823], "kinetic_energy_percent": {"H": 97}}], "zero_point_energy_meV_per_atom": 43.0, "vibrational_free_energy_meV_per_atom": {"50 K": 43, "100 K": 39, "200 K": 22, "298 K": -5, "600 K": -127, "1000 K": -347}, "vibrational_entropy_J_per_K_mol_atoms": {"50 K": 3.2, "100 K": 10.4, "200 K": 21.9, "298 K": 30.2, "600 K": 46.4, "1000 K": 58.8}, "isochoric_heat_capacity_J_per_K_mol_atoms": {"50 K": 6.8, "100 K": 13.7, "200 K": 19.4, "298 K": 21.8, "600 K": 24.0, "1000 K": 24.6}, "isochoric_specific_heat_at_298_K_J_per_g_K": 0.38, "mean_on_site_force_constant_N_per_m": {"Sr": 98, "N": 90, "H": 22, "Br": 49}, "rms_displacement_along_one_axis_at_298_K_Å": {"Sr": 0.092, "N": 0.098, "H": 0.189, "Br": 0.109}, "rms_displacement_along_one_axis_at_0_K_Å": {"Sr": 0.042, "N": 0.065, "H": 0.171, "Br": 0.048}, "rms_displacement_by_axis_at_298_K_Å": {"Sr": {"c": 0.092, "perpendicular to c": 0.091}, "N": {"c": 0.106, "perpendicular to c": 0.094}, "H": {"c": 0.173, "perpendicular to c": 0.196}, "Br": {"c": 0.103, "perpendicular to c": 0.111}}}, "structure": {"cell": {"a": 3.873, "c": 40.898}, "sites": [["Sr", "6c", 0, 0, 0.1091], ["Sr", "6c", 0, 0, 0.3768], ["N", "6c", 0, 0, 0.257], ["H", "3a", 0, 0, 0], ["Br", "3b", 0, 0, 0.5]], "relaxed_in": "r²SCAN", "starting_structure": "a calculated one, made by putting other elements into a structure from the Materials Project or the Crystallography Open Database and relaxing it with the learned potential PET-OMat"}, "ground_state": {"method": "r²SCAN", "program": "dft", "energy_above_hull_meV_per_atom": 4, "magnetic_order": "none"}, "notes_on_the_results": {"notes": ["The zone's boundary is listed only where a wave doubles the cell. The softest mode there has 72% of its kinetic energy on Sr and 23% on Br, and moves the atoms mostly perpendicular to c. Br moves furthest."]}, "run_times": {"this_property": ["r²SCAN single point, 11 runs (8 atoms, 128 k-points): 7 to 23 s each on 4 vCPUs (Intel Xeon), summing to 3.3 min.", "r²SCAN single point, 51 runs: from 8 s (16 atoms, 64 k-points) to 36 s (32 atoms, 32 k-points) on 16 vCPUs (Intel Xeon), summing to 16 min.", "r²SCAN DFPT permittivity and Born charges with their ground state (8 atoms, 100 k-points, further k-points of its own for the field's response): 14 s on 16 vCPUs (Intel Xeon).", "phonopy, phonon spectrum and thermal properties from given force constants (8 atoms): 3 s on 4 vCPUs (AMD EPYC).", "phonopy, phonon density of states from given force constants (8 atoms): 2 s on 4 vCPUs (AMD EPYC).", "phonopy, phonon dispersion from given force constants (8 atoms): 2 s on 4 vCPUs (AMD EPYC).", "Together these used 4.7 vCPU-hours."]}}